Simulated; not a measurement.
{"formula": "YCrSb3", "space_group": "Pbcm", "property": "altermagnetism and spin splitting", "method": {"name": "r²SCAN", "program": "dft", "known_error": "Its classing of a given order agreed with a second analysis for all 137 antiferromagnets in our tests, so it is as sure as the calculated order and structure."}, "notes": ["The values leave out spin–orbit coupling.", "The remaining notes are on the crystal's structure and ground state.", "r²SCAN puts the magnetic metals Cr, Fe and Co too low in energy beside many of their compounds, so one that has been made can seem unstable, most of all where that element is among its competing phases.", "r²SCAN can give a metal moments that are too large, or that the real one lacks, and can choose the wrong order."], "caution": "The crystal's structure or ground state is in some doubt; see the notes after the results.", "values": {"is_altermagnet": false, "largest_spin_moment_within_a_sphere_μB": 3.15, "best_other_order_less_best_altermagnet_meV_per_magnetic_atom": -65}, "structure": {"cell": {"a": 12.897, "b": 6.222, "c": 6.071}, "sites": [["Y", "4d", 0.1873, 0.0081, 0.25], ["Cr", "4c", 0.596, 0.25, 0], ["Sb", "4c", 0.9974, 0.25, 0], ["Sb", "4d", 0.27, 0.4976, 0.25], ["Sb", "4d", 0.4328, 0.11, 0.25]], "relaxed_in": "r²SCAN", "starting_structure": "a guess, made by putting other elements into another crystal's structure, and relaxing or resizing it with learned potentials"}, "ground_state": {"method": "r²SCAN", "program": "dft", "energy_above_hull_meV_per_atom": 72, "magnetic_order": "antiferromagnetic"}, "notes_on_the_results": {"notes": ["In the calculated order, spins are opposed in half of the Cr–Cr pairs at 3.04 Å and in none at 3.98 Å. The real crystal's pattern can be another.", "It isn't an altermagnet, since a translation takes one spin's atoms to the other's, which makes the two spins' bands the same at every k-point. Of the orders that were searched, the best altermagnet lies 65 meV per Cr higher. That compares the best order of each sort on the structure and k-points of the search's rougher runs, and so leaves out what each gains by relaxing.", "The remaining notes are on the crystal's structure and ground state.", "In its magnetic order, a distortion shifts atoms by up to 0.08 Å, which is averaged out in the structure that is given."]}}